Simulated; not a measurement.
{"formula": "PbVO(PO4)", "space_group": "P-1", "property": "effective masses", "method": {"name": "r²SCAN+U without spin–orbit coupling or phonons, as the bare bands' conductivity masses, averaged over each edge's carriers at 300 K", "program": "The DFT code and BoltzTraP2 26.3.1"}, "notes": ["A carrier's mass is the harmonic mean over directions.", "The distance to the next band is the least at one k-point, among the states within 0.1 eV of the edge.", "Spin–orbit coupling on its heavy atoms can change the masses markedly.", "The moments are held in their order, which a real crystal may have lost at 300 K. Another order, even of nearly the same energy, can halve or double a heavy mass.", "These masses can depend strongly on the U, and with the same U two codes differed by a quarter in one of our tests. Real carriers in such a crystal may hop as small polarons, which are left out.", "Coordinates of k are in the reciprocal axes of the conventional cell.", "The remaining notes are on the crystal's structure and ground state.", "In our tests on oxides, the gap in r²SCAN with a U missed measured ones by 0.5 eV on average, and was about as often too wide as too narrow.", "r²SCAN+U can choose the wrong magnetic order, or give one to a crystal that really has none."], "caution": "Some of these results are doubtful; see the notes after them.", "structure": {"cell": {"a": 5.333, "b": 6.626, "c": 6.904, "alpha": 114.02, "beta": 107.24, "gamma": 95.27}, "sites": [["Pb", "2i", 0.0966, 0.2901, 0.0452], ["V", "2i", 0.3415, 0.8653, 0.7423], ["P", "2i", 0.3185, 0.3078, 0.6042], ["O", "2i", 0.0663, 0.2557, 0.3935], ["O", "2i", 0.267, 0.161, 0.7188], ["O", "2i", 0.2852, 0.9996, 0.0413], ["O", "2i", 0.3811, 0.5625, 0.7749], ["O", "2i", 0.4363, 0.7383, 0.4669]], "relaxed_in": "r²SCAN+U (U = 1 eV on V)", "starting_structure": "a calculated one from the Open Quantum Materials Database"}, "values": {"electron_mass_mₑ": 7.7, "electron_masses_by_direction_mₑ": {"at 17° from the normal to the bc plane": 4.0, "at 14° from [011]": 9.0, "at 12° from [01−1]": 37}, "electron_density_of_states_mass_mₑ": 8.5, "effective_density_of_conduction_states_at_300_K_per_cm3": 6.2e+20, "conduction_bottom_at": "Γ", "distance_to_the_next_conduction_band_of_its_spin_eV": 1.09, "hole_mass_mₑ": 4.1, "hole_masses_by_direction_mₑ": {"at 4° from b": 1.5, "at 12° from the normal to the bc plane": 20, "at 23° from [10−1]": 33}, "hole_density_of_states_mass_mₑ": 7.4, "effective_density_of_valence_states_at_300_K_per_cm3": 5.1e+20, "valence_top_at": "zone-boundary point k = (0, 0, 0.5)", "distance_to_the_next_valence_band_of_its_spin_eV": 0.18}, "ground_state": {"method": "r²SCAN+U", "program": "dft", "energy_above_hull_meV_per_atom": 4, "magnetic_order": "antiferromagnetic"}, "notes_on_the_results": {"notes": ["The gap of these bands, 1.51 eV, is well under HSE06's, 2.94, but HSE06 can overstate the gaps of such compounds, so either may be the nearer."], "on_the_method": {"known_error": "We have no test on magnets or on bands as narrow as its electrons' and holes', whose masses depend strongly on the functional and the U, and whose real carriers often hop as small polarons."}}, "run_times": {"this_property": ["r²SCAN+U single point with band energies, 5 runs (16 atoms, 210 k-points, spin-polarised): from 53 s (bands at 155 k-points) to 93 s (bands at 320 k-points) on 16 vCPUs (Intel Xeon), summing to 5.8 min.", "BoltzTraP2, band interpolation and Boltzmann transport (16 atoms, 6 bands, 565 irreducible k-points): 17 s on 4 vCPUs (AMD EPYC).", "Together these used 93 vCPU-minutes."]}}